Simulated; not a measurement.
{"formula": "RaCrP2O7", "space_group": "P-1", "property": "orbital make-up of the electronic states", "method": {"name": "r²SCAN+U (U = 1 eV on Cr), with Löwdin's projections of the states", "program": "our DFT code", "known_error": "In our tests on eleven compounds of Cr to Ni, VASP's U, which acts on other orbitals than our DFT code's, gave the d states 1 to 9 points more of the valence edge, in one made the lowest empty state another band's, and moved the d states' centre up by up to 0.4 eV and the anion's p down by up to 0.6 in the five where those were compared, while another choice of orbitals often changes a share by 10 to 60% of itself."}, "notes": ["Our DFT code projects the states on free atoms' orbitals, made orthogonal by Löwdin's method, and our own script averages over energy, so counts and shares are approximate.", "A shell's centre is the mean energy of the middle 80% of its filled states, over all its element's atoms, and its marks are the means around their 10% and 90% points. Its count includes its share of the bonds, so a formally empty shell has one too.", "Energies are from the valence-band top, and states are counted down to −12 eV. A shell may have gaps between its marks, so its centre is a mean and needn't be a level. Weight in a distant band can pull a mark far out, and the centre too.", "The U lowers the filled states of the shell that it acts on and raises the empty ones, so these figures depend on its size.", "The shares of the highest filled and the lowest empty state are means over any states that are degenerate with them. Those within 0.3 eV can differ, since a flatter band nearby can outweigh that state.", "The rest of the states lies in shells that aren't named, such as most elements' outer s, or in no orbital, as between the atoms. Most metals' empty p shells aren't projected on, so their neighbours' counts and shares take in part of that weight.", "The empty d shell of Ra is projected on for the shares, and not for the counts.", "The d shell of Ra is wide enough to take in part of the neighbours' states, so its weight in the filled states can be too high.", "The values leave out spin–orbit coupling.", "The remaining notes are on the crystal's structure and ground state.", "Nearly all the compounds of Ra from which the hull is built are copies of like elements' compounds, so a missing competing phase is likelier than usual.", "In our tests on oxides, the gap in r²SCAN with a U missed measured ones by 0.5 eV on average, and was about as often too wide as too narrow.", "r²SCAN+U can choose the wrong magnetic order, or give one to a crystal that really has none."], "caution": "Some of these results are doubtful; see the notes after them.", "values": {"filled_shells": {"Cr 3d": {"electrons_per_atom": 4.4, "centre_eV": -1.24, "lower_mark_eV": -5.4, "upper_mark_eV": -0.1}, "P 3p": {"electrons_per_atom": 1.1, "centre_eV": -7.31, "lower_mark_eV": -10.8, "upper_mark_eV": -4.4}, "O 2p": {"electrons_per_atom": 5.1, "centre_eV": -4.95, "lower_mark_eV": -8.6, "upper_mark_eV": -2.8}}, "shares_within_0.3_eV_of_the_valence_band_top_percent": {"Cr 3d": 80, "O 2p": 11, "P 3p": 1, "the rest": 8}, "shares_within_0.3_eV_of_the_conduction_band_bottom_percent": {"Cr 3d": 74, "O 2p": 12, "P 3p": 3, "Ra 6d": 1, "the rest": 10}, "shares_of_the_highest_filled_state_percent": {"Cr 3d": 80, "O 2p": 12, "P 3p": 1, "the rest": 7}, "shares_of_the_lowest_empty_state_percent": {"Cr 3d": 74, "O 2p": 11, "P 3p": 3, "Ra 6d": 1, "the rest": 11}}, "structure": {"cell": {"a": 5.379, "b": 7.496, "c": 7.758, "alpha": 103.33, "beta": 90.35, "gamma": 93.69}, "sites": [["Ra", "2i", 0.2201, 0.2721, 0.4262], ["Cr", "2i", 0.2038, 0.1453, 0.9003], ["P", "2i", 0.2778, 0.6853, 0.9042], ["P", "2i", 0.2869, 0.7635, 0.2823], ["O", "2i", 0.0725, 0.8221, 0.9136], ["O", "2i", 0.0639, 0.8841, 0.2954], ["O", "2i", 0.2333, 0.5183, 0.7576], ["O", "2i", 0.2645, 0.6217, 0.091], ["O", "2i", 0.2773, 0.6529, 0.4219], ["O", "2i", 0.4673, 0.1201, 0.71], ["O", "2i", 0.4651, 0.2149, 0.0967]], "relaxed_in": "r²SCAN+U (U = 1 eV on Cr)", "starting_structure": "a guess, made by putting other elements into another crystal's structure, with its cell estimated from like compounds, by learned potentials and a fit to DFT's volumes"}, "ground_state": {"method": "r²SCAN+U", "program": "our DFT code", "energy_above_hull_meV_per_atom": 0, "magnetic_order": "antiferromagnetic"}, "notes_on_the_results": {"notes": ["What a shell has below the lowest energy that is counted, as in the 2s bands of N, O and F, is left out, so its count can be short. That limit may run through a band here, so the marks and centres of P 3p may depend on it.", "The remaining notes are on the crystal's structure and ground state.", "The electrons with a U may settle in several states, and this is the lowest that a search found in this cell."]}, "run_times": {"this_property": ["Our DFT code, r²SCAN+U single point with density of states, 2 runs (44 atoms, 36 k-points, 392-point k-mesh for the density of states, spin-polarised): 18 min each on 16 vCPUs (Intel Xeon).", "Of these, the runs added for the analysis of the shells (methods run: r²SCAN+U) used 4.8 vCPU-hours.", "Of these, the runs added for the analysis of the band edges (methods run: r²SCAN+U) used 4.8 vCPU-hours.", "A calculation may also rest on runs that weren't added for it."]}}